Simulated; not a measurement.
{"formula": "La2Pd2Al", "space_group": "P4/mbm", "property": "optical response and colour of a metal", "method": {"name": "r²SCAN", "program": "dft", "known_error": "In our tests on 21 metals, its reflectance near 633 nm missed the measured one by 4 percentage points in the median, but by 19 to 28 in copper, TiN and AuAl₂, and in an earlier test by 38 in VN."}, "notes": ["The spectrum is that of independent particles, without local fields or spin–orbit coupling. The free electrons' damping isn't calculated, but taken as 0.1 eV. The transitions between bands are smeared by 0.1 eV, and their lifetimes, which would smooth peaks and dips, are left out.", "A reflectance is a flat surface's at normal incidence, and the colour is that of its mirror reflection in daylight. They and ε are means over polarisations. The film is free-standing and has that mean ε, and the sunlight is AM1.5G. The sphere is far smaller than the wavelength, and a value for a range is a mean over photon energy.", "r²SCAN misplaces the f levels of La, so the transitions from or to them are unreliable.", "The lowest plasmon is taken as the first energy at which ε₁ rises through zero with an ε₂ under 2, or under 5 if that zero is sharp. The strongest peak of energy loss can lie far higher. Over 8 eV ε₁ often grazes zero, so the plasmon can be many eV wide, and another zero could have counted. Its energy hasn't been tested against measurement."], "caution": "The crystal's structure or ground state is in some doubt; see the notes after the results.", "values": {"unscreened_plasma_energy_of_free_electrons_eV": 3.45, "least_unscreened_plasma_energy_over_polarisations_eV": 3.27, "polarisation_of_plasmon_and_onset": "along c", "lowest_plasmon_eV": 11.76, "interband_onset_eV": null, "reflectance_percent": {"450 nm": 47, "550 nm": 50, "633 nm": 57, "650 nm": 57}, "permittivity_at_633_nm": {"ε1": -4.2, "ε2": 18}, "interband_ε2": {"0.5 eV": 68, "0.75 eV": 60, "1 eV": 31, "1.25 eV": 25, "1.5 eV": 20, "2 eV": 17, "3 eV": 10, "5 eV": 6.9}, "plasmonic_quality_−ε1/ε2_at_633_nm": 0.24, "colour_CIELAB": {"L*": 77, "a*": 5, "b*": 5, "C*": 7}, "sunlight_absorbed_by_an_opaque_piece_percent": 42, "daylight_through_a_10_nm_film_percent": 32, "width_of_hyperbolic_range_eV": 0.0, "absorption_of_a_small_sphere_in_water_um2_per_um3": {"400 to 700 nm": 20, "700 to 1350 nm": 6.2}, "mean_interband_ε2_from_800_to_2500_nm": 39}, "structure": {"cell": {"a": 7.673, "c": 4.053}, "sites": [["La", "4g", 0.1782, 0.6782, 0], ["Pd", "4h", 0.3683, 0.8683, 0.5], ["Al", "2b", 0, 0, 0.5]], "relaxed_in": "r²SCAN", "starting_structure": "a calculated one from the Alexandria database"}, "ground_state": {"method": "r²SCAN", "program": "dft", "energy_above_hull_meV_per_atom": 55, "magnetic_order": "none"}, "notes_on_the_results": {"notes": ["The free electrons' plasma energy is 3.45 eV (3.3 across c and 3.8 along c). The plasmon is given for light polarised along c, where the crystal conducts best. That polarisation's ε₁ first rises through zero at 1.63 eV, but with an ε₂ of 16 that is too damped to count as a plasmon. The lowest zero that is sharp, or has little loss, is the plasmon at 11.76 eV.", "For light polarised along c, the ε₂ of the transitions between bands is already over 1 at 0.3 eV, the lowest energy that is looked at, so no onset is given. A clear window, in which it stays under 1 just above the plasmon, is looked for only where the plasmon lies under 5 eV.", "At 633 nm, depending on the polarisation, it reflects 59% across c and 54% along c, a contrast of 5 points.", "The absorption of a small sphere of it in water has no strong, clear peak between 0.5 and 5 eV, but rises to 73 μm² per μm³ by 5 eV. The sphere's plasmon needs ε₁ near −3.5 and a small ε₂.", "From 2.31 eV to 3.49 eV, ε₁ is negative for one polarisation and positive for another, and that is the widest of several such stretches. But to count as hyperbolic it has to be larger in size than ε₂ in both, and no such range is 0.05 eV wide. Within that stretch it comes nearest at 3.10 eV, where ε is −1.6 + 8.7i across c and 2.2 + 12i along c.", "The remaining notes are on the crystal's structure and ground state.", "Another structure of this formula, one from Alexandria in space group C2/c, lies 39 meV per atom below the crystal."]}, "run_times": {"this_property": ["r²SCAN single point with independent-particle optics (10 atoms, 252 k-points, 63-point k-mesh for the optics, 199 bands, k·p interpolation between the k-points): 2.1 min on 4 vCPUs (Intel Xeon)."]}}